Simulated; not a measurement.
{"formula": "GaAlVF6", "space_group": "P312", "property": "lattice thermal conductivity", "of": {"temperature_K": 600}, "method": {"name": "the phonons' Boltzmann equation with three-phonon, four-phonon and isotope scattering but none by spins, and wave-like tunnelling between branches, on forces from r²SCAN+U", "program": "The DFT code, phono3py 4.13 and FourPhonon 1.3, with our own scripts for the force constants", "known_error": "In our tests near 300 K, some in PBEsol, crystals that were too anharmonic for this method or had imaginary modes came out at 0.3 to 4 times the measured value."}, "notes": ["The crystal is taken as perfectly ordered, and any mixing of its elements on one kind of site, as in a solid solution, would usually lower the conductivity, and greatly if their masses differ widely.", "The forces are those of the ferromagnetic state that was calculated, at 0 K. Heat that the spins carry is left out, and so is their scattering of phonons. That scattering would lower the lattice's part, above all where the spins are disordered. In our test at 300 K, MnF₂, MnO and MnTe, and NiO and Fe₂O₃ with a U, came out at 0.7 to 1.4 times their measured conductivities, but Cr₂O₃ at 3.4 times.", "Wavevectors q are in the reciprocal axes of the conventional cell.", "The remaining notes are on the crystal's structure and ground state.", "In our tests on five chlorides and bromides, the gap in r²SCAN with a U was up to 1.5 eV too narrow. We have tested no fluoride, whose gap may be several eV too narrow.", "r²SCAN+U can choose the wrong magnetic order, or give one to a crystal that really has none."], "caution": "Some of these results are doubtful; see the notes after them.", "structure": {"cell": {"a": 5.254, "c": 5.527}, "sites": [["Ga", "1a", 0, 0, 0], ["Al", "1d", "1/3", "2/3", 0.5], ["V", "1f", "2/3", "1/3", 0.5], ["F", "6l", 0.0386, 0.3893, 0.3157]], "relaxed_in": "r²SCAN+U (U = 1 eV on V)", "starting_structure": "a calculated one from the Alexandria database"}, "values": {"conductivity_W_per_m_K": null}, "ground_state": {"method": "r²SCAN+U", "program": "dft", "energy_above_hull_meV_per_atom": 131, "magnetic_order": "ferromagnetic", "kind_of_order_is_decided_in_this_method": false}, "notes_on_the_results": {"notes": ["The conductivity isn't settled, since at 600 K the calculated widths of its phonons are on average 11.0% of their frequencies, and we trust this perturbation theory only up to 8%. Without four-phonon scattering, whose calculated rates are unsure once they are so high, the mean width would be 4.3%. The fitted force constants give no imaginary phonon.", "The solution itself came to 0.94 W/(m K), as a mean over directions. That and the figures below may be far off, and count as no values. In our tests, crystals that were too anharmonic mostly came out at 0.4 to 0.9 times their measured conductivities, but CuI at 4 times. The force constants were fitted to the forces in 158 randomly displaced supercells, with Born charges found by perturbation theory with PBEsol+U, on the crystal as relaxed in that, with a U of 2.4 eV on V.", "By direction, the solution came to 1.19 W/(m K) in the plane of a and b, and 0.44 along c.", "The heat capacity is 2.67 MJ/(m³ K). In displacements as large as classical thermal motion's, the cubic forces are 25% of the harmonic ones. The strongest bonds set that figure, which says little of a loosely held atom. Over all the modes, most of which carry little heat, the phonons' widths are on average 11.0% of their frequencies, and would be 4.3% without four-phonon scattering. Four-phonon collisions make 38% of the scattering of those that carry the heat.", "Half of the heat is carried by phonons below 105 cm⁻¹, and nine tenths below 316, in a spectrum that reaches 642 and whose widest gap runs from 459 to 519. Half is carried by free paths of over 0.98 nm, in modes that hold 5.6% of the heat capacity. Half is carried by phonons that are faster than 1.9 km/s, and half by those that live longer than 0.50 ps. These medians follow whichever modes still carry the heat, so more scattering can raise them. Those figures are of the mean over directions. In the worst one, half of the heat is carried by modes that hold 0.84% of the heat capacity, and the carriers' velocities have a median component that way of 1.2 km/s, and their lifetimes a median of 0.97 ps. In the best, those are 3.3%, 1.5 km/s and 0.49 ps.", "By frequency, in steps of 50 cm⁻¹ from zero, the shares of the heat are 35, 12, 12, 14, 12, 4, 3, 2 and 1%, with 4% above 450. By branch, counted from the lowest at each wavevector, the first 6 carry 12, 18, 8, 1, 3 and 8%, and the other 21 together 49%.", "These are the 8 modes with the largest shares of the heat on this mesh of 1,089 wavevectors, each with its number of equivalent wavevectors, its frequency, speed and lifetime, and their joint share: branch 3 at q = (1/11, 0, 0), ×6, 35 cm⁻¹, 5.1 km/s, 2.5 ps, 4.0%; branch 2 at q = (1/11, 0, 0), ×6, 16 cm⁻¹, 2.2 km/s, 12 ps, 3.7%; branch 1 at q = (1/11, 0, 1/9), ×12, 18 cm⁻¹, 2.1 km/s, 4.4 ps, 2.3%; branch 3 at q = (1/11, 0, 1/9), ×12, 38 cm⁻¹, 4.3 km/s, 0.97 ps, 2.0%; branch 2 at q = (1/11, 0, 1/9), ×12, 20 cm⁻¹, 1.9 km/s, 4.4 ps, 1.8%; branch 2 at q = (1/11, 1/11, 0), ×6, 28 cm⁻¹, 2.3 km/s, 4.6 ps, 1.2%; branch 2 at q = (2/11, −1/11, 1/9), ×6, 28 cm⁻¹, 2.1 km/s, 5.3 ps, 1.1%; branch 2 at q = (2/11, 0, 1/9), ×12, 32 cm⁻¹, 1.9 km/s, 2.8 ps, 0.9%. The modes nearest Γ also stand for the longer waves that the mesh misses, so their shares, and those of the lowest frequencies, depend on the mesh. The four-phonon rates are sampled at random, so the lifetime and share of a mode that is scattered mostly that way can be far off.", "It would be 52% higher without four-phonon scattering, the same with one isotope of each element, and the same by relaxation times. Tunnelling between modes gives 49% of it, or 0.47 W/(m K), which is left out of the shares of the heat above. Our own correction for the longest sound waves, which phono3py's mesh samples poorly, gives 3% of the conductivity. In grains of 100 nm, whose walls scatter every phonon, it is 0.92 W/(m K), or 98% as much. That includes 0.47 W/(m K) of tunnelling, which was calculated again with the walls' scattering added to the modes' widths. Of the heat in those grains, tunnelling aside, half is carried below 113 cm⁻¹ and nine tenths below 320, and the lowest three branches carry 36%. With tunnelling, the conductivity within such a grain is 1.17 W/(m K) along a, 1.17 along b and 0.44 along c. Tunnelling isn't calculated again for the mean values without four-phonon scattering and with one isotope of each element, but is held at 0.47 W/(m K).", "By the fitted force constants, the lowest optical mode at Γ is 60 cm⁻¹, moving the atoms mostly along c, with 72% of its kinetic energy on Ga and 20% on F; and the lowest mode of the waves that double the cell, at A, is 38 cm⁻¹, moving the atoms mostly perpendicular to c, with 60% of its kinetic energy on F, 26% on V and 13% on Al. Under 40 cm⁻¹ the fit can be off by tens of cm⁻¹, and can hide a weak instability. A mode can be low because its atoms are heavy, so these shares needn't show which atom is held most loosely.", "At 600 K its phonons are strongly damped. Heat then also shifts their frequencies, which is left out, and can change the value by a third or more.", "A separate calculation of its harmonic spectrum, by frozen waves, found no imaginary mode at its own wavevectors.", "The remaining notes are on the crystal's structure and ground state.", "The magnetic order is undecided, since the lowest states are too close to rank with confidence.", "The gap depends on the order: in r²SCAN+U and on the same k-points, another state, with opposed spins and no net moment, has a gap that is 0.08 eV wider."]}, "run_times": {"this_property": ["Drawing of randomly displaced supercells: 1 s on 4 vCPUs (AMD EPYC).", "r²SCAN+U single point, 108 runs (spin-polarised): from 7 s (36 atoms, 2×2×2 k-mesh) to 52 s (45 atoms, 16 k-points) on 16 vCPUs, summing to 34 min.", "r²SCAN+U single point, 54 runs (spin-polarised): from 20 s (27 atoms, 9 k-points) to 57 s (45 atoms, 4 k-points) on 4 vCPUs (Intel Xeon), summing to 31 min.", "PBEsol+U single point (9 atoms, 81 k-points, spin-polarised): 7 s on 4 vCPUs (Intel Xeon).", "PBEsol+U relaxation (9 atoms, 81 k-points, spin-polarised, 6 steps): 14 s on 4 vCPUs (Intel Xeon).", "PBEsol+U relaxation (9 atoms, 7×7×7 k-mesh, spin-polarised, 2 steps): 14 s on 16 vCPUs (Intel Xeon).", "PBEsol+U single point with band energies, 3 runs (9 atoms, 7×7×7 k-mesh, spin-polarised): from 19 s (bands at 18 k-points) to 31 s (bands at 21 k-points) on 4 vCPUs (Intel Xeon), summing to 74 s.", "PBEsol+U DFPT permittivity and Born charges with their ground state (9 atoms, 5×5×5 k-mesh, further k-points of its own for the field's response, spin-polarised): 14 s on 16 vCPUs (Intel Xeon).", "phono3py and FourPhonon, phonon Boltzmann transport with three-phonon scattering and randomly sampled four-phonon processes, after a fit of force constants to given forces (9 atoms, 1,089 three-phonon q-points): 4.0 min on 16 vCPUs (Intel Xeon).", "Together these used 12 vCPU-hours."]}}